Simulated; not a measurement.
{"formula": "CsSc(SeO3)2", "space_group": "Pnma", "property": "relaxed structure and ground state", "method": {"name": "PBEsol", "program": "VASP 6.6.1", "in_general": "The crystal is relaxed with density functional theory in VASP, a plane-wave PAW code, using PBEsol, a GGA functional, with spin. DFT starts from a learned potential's guess (PET-MAD or PET-OMat) where that lies near the starting structure, and from the starting structure too where the guess goes far. A few collinear magnetic orders are tried wherever a moment survives, and the relaxation keeps the starting symmetry unless such an order lowers it. All this is at 0 K, for perfectly ordered crystals, without zero-point energy, spin–orbit coupling, a Hubbard U or long-range dispersion forces. VASP gives the energies, forces and stresses, and our own optimiser moves the atoms and the cell, with the stress corrected for the finite cutoff."}, "values": {"volume_Å3_per_atom": 17.24, "density_g_per_cm3": 4.16, "formation_energy_eV_per_atom": -1.814, "band_gap_eV": 4.24, "least_direct_gap_eV": 4.27, "magnetic_order": "none"}, "structure": {"cell": {"a": 17.653, "b": 5.619, "c": 6.953}, "sites": [["Cs", "4c", 0.1041, 0.25, 0.13], ["Sc", "4c", 0.3708, 0.25, 0.1476], ["Se", "4c", 0.0316, 0.25, 0.6078], ["Se", "4c", 0.2496, 0.25, 0.5868], ["O", "4c", 0.3161, 0.25, 0.4079], ["O", "4c", 0.4344, 0.25, 0.8849], ["O", "8d", 0.0523, 0.0119, 0.7541], ["O", "8d", 0.1942, 0.0147, 0.5188]], "relaxed_in": "PBEsol", "starting_structure": "a measured one from the Crystallography Open Database", "before_relaxation": {"space_group": "Pnma", "cell": {"a": 17.48, "b": 5.604, "c": 6.992}, "sites": [["Cs", "4c", 0.1062, 0.25, 0.1306], ["Sc", "4c", 0.3698, 0.25, 0.1471], ["Se", "4c", 0.0311, 0.25, 0.6101], ["Se", "4c", 0.2518, 0.25, 0.5848], ["O", "4c", 0.3151, 0.25, 0.407], ["O", "4c", 0.4344, 0.25, 0.8851], ["O", "8d", 0.0524, 0.0128, 0.7529], ["O", "8d", 0.1965, 0.0184, 0.5241]]}}, "measured": ["Measured at 298 K: a = 17.480 Å, b = 5.604 Å and c = 6.992 Å (Song and Ok, Inorganic Chemistry, 2015; COD 4342921). The relaxed volume is 0.7% larger. In the measured cell, the relaxed fractional coordinates put every atom within 0.06 Å of its measured place."], "notes_on_the_results": {"notes": ["Relaxed CsSc(SeO₃)₂: space group Pnma, 40 atoms in the primitive cell, 17.24 Å³ per atom, 4.16 g/cm³", "Neighbours: Cs has 12 O (10 at 3.08 to 3.50 and 2 at 3.94 Å) and 4 Se (1 at 3.56, 2 at 3.83 and 1 at 3.85 Å) [3 more Se at 4.08 to 4.12 Å]. Sc has 6 O at 2.05 to 2.14 Å [ScO₆ octahedron, angles 86 to 97°]. Se1 has 3 O at 1.72 Å and 1 Cs at 3.56 Å. Se2 has 3 O at 1.71 Å and 2 Cs at 3.83 Å. O1 and O2 have 1 Se at 1.71 to 1.72 Å, 1 Sc at 2.05 to 2.14 Å (Se–O–Sc 120 to 165°) and 2 Cs at 3.39 to 3.50 Å. O3 has 1 Se at 1.72 Å, 1 Sc at 2.13 Å (Se–O–Sc 118°) and 2 Cs at 3.08 and 3.23 Å. O4 has 1 Se at 1.71 Å, 1 Sc at 2.08 Å (Se–O–Sc 138°) and 2 Cs at 3.40 and 3.94 Å.", "Formation energy: −1.814 eV per atom, from bcc Cs (space group Im-3m), hcp Sc (space group P6_3/mmc), trigonal Se (space group P3_121) and O₂ molecules.", "Magnetism: no moments survive from a start with parallel spins.", "Band gap (PBEsol): 4.24 eV, indirect, from a point near k = (0, 0.25, 0.2) to the zone-boundary point k = (0, 0.5, 0.5). The least direct gap is 4.27 eV, at a point near k = (0, 0.43, 0.37). Here k is in the reciprocal axes of the conventional cell."]}, "run_times": {"this_calculation": ["The learned potential PET-MAD, first guess at the structure, which DFT may not use (40 atoms): 14 s on 4 vCPUs (AMD EPYC).", "VASP, PBEsol single point, 2 runs (40 atoms): 2.5 min (8 k-points, spin-polarised, light settings) and 6.7 min (40 k-points) on 32 vCPUs.", "The learned potential PET-OMat, finite-difference Hessian to precondition DFT's relaxation (40 atoms): 10 s on 4 vCPUs (Intel Xeon).", "VASP, PBEsol relaxation (40 atoms, 8 k-points, 4 steps): 8.5 min on 32 vCPUs (AMD EPYC).", "VASP, PBEsol single point with band energies (40 atoms, 16 k-points, bands at 79 k-points): 22 min on 32 vCPUs (AMD EPYC).", "Together these used 21 vCPU-hours."]}}